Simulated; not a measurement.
{"formula": "Y2Pd2Cu3", "space_group": "C2/m", "property": "optical response and colour of a metal", "method": {"name": "r²SCAN", "program": "dft", "known_error": "In our tests on 21 metals, its reflectance near 633 nm missed the measured one by 4 percentage points in the median, but by 19 to 28 in copper, TiN and AuAl₂, and in an earlier test by 38 in VN."}, "notes": ["The spectrum is that of independent particles, without local fields or spin–orbit coupling. The free electrons' damping isn't calculated, but taken as 0.1 eV. The transitions between bands are smeared by 0.1 eV, and their lifetimes, which would smooth peaks and dips, are left out.", "A reflectance is a flat surface's at normal incidence, and the colour is that of its mirror reflection in daylight. They and ε are means over polarisations. The film is free-standing and has that mean ε, and the sunlight is AM1.5G. The sphere is far smaller than the wavelength, and a value for a range is a mean over photon energy.", "r²SCAN puts the filled d bands of Cu too high, so any transitions from them begin too low, in a true metal by some tenths of an eV.", "The lowest plasmon is taken as the first energy at which ε₁ rises through zero with an ε₂ under 2, or under 5 if that zero is sharp. The strongest peak of energy loss can lie far higher. Over 8 eV ε₁ often grazes zero, so the plasmon can be many eV wide, and another zero could have counted. Its energy hasn't been tested against measurement."], "values": {"unscreened_plasma_energy_of_free_electrons_eV": 4.4, "least_unscreened_plasma_energy_over_polarisations_eV": 3.23, "polarisation_of_plasmon_and_onset": "in the direction in which the crystal conducts best", "lowest_plasmon_eV": 8.59, "interband_onset_eV": null, "reflectance_percent": {"450 nm": 49, "550 nm": 51, "633 nm": 62, "650 nm": 63}, "permittivity_at_633_nm": {"ε1": -8.4, "ε2": 12}, "interband_ε2": {"0.5 eV": 78, "0.75 eV": 57, "1 eV": 46, "1.25 eV": 30, "1.5 eV": 21, "2 eV": 12, "3 eV": 10, "5 eV": 6.3}, "plasmonic_quality_−ε1/ε2_at_633_nm": 0.68, "colour_CIELAB": {"L*": 78, "a*": 6, "b*": 5, "C*": 8}, "sunlight_absorbed_by_an_opaque_piece_percent": 36, "daylight_through_a_10_nm_film_percent": 37, "width_of_hyperbolic_range_eV": 0.0, "absorption_of_a_small_sphere_in_water_um2_per_um3": {"400 to 700 nm": 22, "700 to 1350 nm": 4.6}, "mean_interband_ε2_from_800_to_2500_nm": 45}, "structure": {"cell": {"a": 9.591, "b": 4.276, "c": 6.386, "beta": 110.6}, "sites": [["Y", "4i", 0.3525, 0, 0.2467], ["Pd", "4i", 0.3603, 0, 0.791], ["Cu", "2a", 0, 0, 0], ["Cu", "4i", 0.1046, 0, 0.4245]], "relaxed_in": "r²SCAN", "starting_structure": "a calculated one from the Alexandria database"}, "ground_state": {"method": "r²SCAN", "program": "dft", "energy_above_hull_meV_per_atom": 52, "magnetic_order": "none"}, "notes_on_the_results": {"notes": ["The free electrons' plasma energy is 4.40 eV (5.0 nearly perpendicular to the ab plane, 4.7 along b and 3.2 at 3° from a). The plasmon is given for light polarised in the direction in which the crystal conducts best. With the transitions between bands, the lowest plasmon lies at 8.59 eV, where that polarisation's ε₁ rises through zero and ε₂, with the free electrons' part, is 1.9.", "For light polarised in the direction in which the crystal conducts best, the ε₂ of the transitions between bands is already over 1 at 0.3 eV, the lowest energy that is looked at, so no onset is given. A clear window, in which it stays under 1 just above the plasmon, is looked for only where the plasmon lies under 5 eV.", "At 633 nm, by axis, ε is −11 + 13i along b, −10 + 15i at 52° from a and −3.9 + 8.8i at 31° from c. Depending on the polarisation, the reflectance runs from 52 to 68%, a contrast of 15 points by the unrounded values.", "The absorption of a small sphere of it in water has no strong, clear peak between 0.5 and 5 eV, but rises to 80 μm² per μm³ by 5 eV. The sphere's plasmon needs ε₁ near −3.5 and a small ε₂.", "From 2.19 eV to 3.73 eV, ε₁ is negative for one polarisation and positive for another, and that is the widest of several such stretches. But to count as hyperbolic it has to be larger in size than ε₂ in both, and no such range is 0.05 eV wide. Within that stretch it comes nearest at 2.64 eV, where ε is −5.6 + 11i along b and 4.3 + 9.8i at 33° from c."]}, "run_times": {"this_property": ["r²SCAN single point with independent-particle optics (7 atoms, 480 k-points, 240-point k-mesh for the optics, 116 bands, k·p interpolation between the k-points): 90 s on 4 vCPUs (AMD EPYC)."]}}